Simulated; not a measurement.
{"formula": "BaInGe2Se6", "space_group": "C2/c", "property": "band gap", "method": {"name": "HSE06, without phonons or spin–orbit coupling, but for the values that name the coupling", "program": "dft", "known_error": "In our tests HSE06 closed several narrow gaps, of up to 0.3 eV, and an optical one of 0.75 eV. A zero can also be false where the real crystal has a lower symmetry."}, "notes": ["The calculation keeps the crystal's symmetry, so it could miss a gap that needs orbitals or charges to order, or atoms to pair."], "caution": "The crystal's structure or ground state is in some doubt; see the notes after the results.", "structure": {"cell": {"a": 13.038, "b": 12.018, "c": 7.588, "beta": 108.85}, "sites": [["Ba", "4e", 0, 0.1863, 0.25], ["In", "4e", 0, 0.6092, 0.25], ["Ge", "8f", 0.2053, 0.095, 0.7616], ["Se", "8f", 0.1029, 0.4187, 0.1357], ["Se", "8f", 0.1281, 0.0303, -0.0044], ["Se", "8f", 0.1602, 0.2823, 0.6626]], "relaxed_in": "r²SCAN+rVV10", "starting_structure": "a calculated one from the Alexandria database"}, "values": {"band_gap_eV": 0.0, "band_gap_with_spin_orbit_eV": 0.0}, "ground_state": {"method": "r²SCAN+rVV10", "program": "dft", "energy_above_hull_meV_per_atom": 105, "band_gap_eV": 0.0, "magnetic_order": "none"}, "notes_on_the_results": {"notes": ["When HSE06 is made self-consistent with spin–orbit coupling, there is still no gap.", "The remaining notes are on the crystal's structure and ground state.", "The crystal's relaxation moved far from the starting structure."]}, "run_times": {"this_property": ["HSE06 single point with band energies (20 atoms, 36 k-points, bands at 4 k-points): 62 s on 32 vCPUs (Intel Xeon).", "r²SCAN+SOC single point with band energies (20 atoms, 48 k-points, with a search for the band edges over many further k-points): 3.2 min on 16 vCPUs (Intel Xeon).", "HSE06+SOC single point with band energies (20 atoms, 36 k-points, bands at 4 k-points): 45 min on 8 vCPUs (Intel Xeon).", "r²SCAN single point (20 atoms, 18 k-points): 23 s on 4 vCPUs (Intel Xeon).", "r²SCAN single point (20 atoms, 168 k-points): 23 s on 16 vCPUs (Intel Xeon).", "r²SCAN single point with band energies (20 atoms, 90 k-points, bands at 114 k-points): 51 s on 16 vCPUs (Intel Xeon).", "Together these used 7.7 vCPU-hours."]}}